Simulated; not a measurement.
{"formula": "Cu2HgSnS4", "space_group": "I-42m", "property": "dilute substitutional solute", "of": {"solute": "As"}, "method": {"name": "r²SCAN supercell, relaxed in a fixed cell and corrected for its strain", "program": "dft", "known_error": "In pure non-magnetic metals, plain r²SCAN missed 22 measured heats of solution by 0.13 eV on average and up to 0.5, 32 changes of volume by 0.6 Å³ and up to 3.8, with transition metals' the worst, and 18 bindings with a vacancy by 0.07 eV and up to 0.2, and all three heats at saturation were 0.3 to 0.7 eV too high; no compound was checked."}, "notes": ["One atom of As took the place of one of S or Sn or Hg or Cu in a supercell of 48 atoms that repeats every 10.4 Å, and the atoms were relaxed in the fixed cell. Each of four unlike sites was calculated.", "The values leave out spin–orbit coupling.", "The remaining notes are on the crystal's structure and ground state.", "r²SCAN puts Cu's and Ag's filled d levels too high, so such a compound's gap is typically 0.6 to 1.1 eV too narrow, and can close."], "caution": "Some of these results are doubtful; see the notes after them.", "values": {"replaces": "S", "heat_of_solution_from_its_element_eV": 0.63, "chemical_potential_of_the_replaced_atom_for_that_heat_from_its_element_eV": -0.48, "heat_of_solution_at_saturation_eV": 0.63, "change_of_volume_Å3_per_solute_atom": 5.5}, "structure": {"cell": {"a": 5.587, "c": 10.934}, "sites": [["Cu", "4d", 0, 0.5, 0.25], ["Hg", "2a", 0, 0, 0], ["Sn", "2b", 0, 0, 0.5], ["S", "8i", 0.2399, 0.2399, 0.3588]], "relaxed_in": "r²SCAN", "starting_structure": "a calculated one from the Materials Project"}, "ground_state": {"method": "r²SCAN", "program": "dft", "energy_above_hull_meV_per_atom": 6, "magnetic_order": "none"}, "notes_on_the_results": {"notes": ["Its heat of solution on S is 0.63 eV, counted from black As (space group Cmce, not its usual form). That is for the growth of the host that favours the solute most, with a chemical potential, counted from the element at 0 K, of −0.48 eV for S, in equilibrium with elemental Hg and solid HgS from the Materials Project. The heat would be 1.22 eV on Sn, 1.92 eV on Hg and 2.33 eV on Cu, in the growth that favours each. None of the compounds of As that were calculated would form first in that growth, so the heat at saturation is the same. The higher the heat at saturation, the less dissolves.", "With the As on S, relaxing moves the nearest atoms: 2 Cu by 0.16 Å outwards; 1 Sn by 0.06 Å inwards; 1 Hg by 0.20 Å inwards. The As ends 0.23 Å off the site, and as nearest neighbours has 2 Cu at 2.36 Å, 1 Hg at 2.51 Å and 1 Sn at 2.55 Å. By the cell's stress and the host's bulk modulus, each atom of As would swell the crystal by 5.5 Å³, or 26% of a mean atom's volume. This state has no moments, and no run started with one on the solute.", "On Sn the As would change the volume by −4.2 Å³, has next to no moment, and has 4 S at 2.42 Å. On Hg it would change the volume by +1.7 Å³, ends 0.64 Å off the site, has a moment of 0.30 μB, and has 3 S at 2.45 to 2.54 Å. On Cu it would change the volume by +14.3 Å³, ends 0.84 Å off the site, has next to no moment, and has 3 S at 2.47 to 2.63 Å and 1 Sn at 2.78 Å.", "No site between the atoms was calculated. Each cell was relaxed again after the As had been pushed 0.3 Å off its place, so that no symmetry could hold it. That gained no more than 0.02 eV. A lower form may still have been missed. Zero-point motion and the entropy of vibrations are left out.", "Only the neutral solute was calculated. The host's bands only touch or overlap slightly, so the real crystal may have a gap, and a charged solute may then cost less."]}, "run_times": {"this_property": ["Choice of a supercell: 4 s on 16 vCPUs (AMD EPYC).", "r²SCAN single point (8 atoms, 1,050 k-points): 28 s on 16 vCPUs (AMD EPYC).", "r²SCAN single point, 10 runs: from 32 s (8 atoms, 1,050 k-points) to 7.7 min (48 atoms, 175 k-points, spin-polarised) on 16 vCPUs (AMD EPYC), summing to 27 min.", "r²SCAN relaxation in a fixed cell, 13 runs (48 atoms, 3×3×3 k-mesh): from 60 s (5 steps) to 3.4 min (18 steps) on 16 vCPUs (AMD EPYC), summing to 24 min.", "Together these used 14 vCPU-hours.", "Its runs, timed or not, include those on the perfect crystal, but not any shared ones behind its elements' energies and its competing phases."]}}